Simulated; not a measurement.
{"formula": "HgCd2Se3", "space_group": "Cc", "property": "dielectric response", "method": {"name": "r²SCAN perturbation theory for the field, and r²SCAN+rVV10 finite displacements for the vibrations, at 0 K", "program": "dft", "known_error": "In our tests against measurements, in r²SCAN, electronic permittivities of main-group and closed-shell compounds were typically 4% too high (65 crystals), and static ones under 20 were 4% off (85, mostly measured at room temperature)."}, "notes": ["In our tests on crystals that have gaps under 1.5 eV and no Pb or Bi, the electronic permittivity was up to 40% off.", "The indices and the reflectance, at normal incidence, hold well below the gap and above the vibrations, and the polarisability is by Clausius and Mossotti's relation. A single permittivity is a mean over directions, and the single index and the reflectance follow from the mean electronic permittivity. The principal indices are listed lowest first, and the birefringence is their spread.", "Tensors have x along a and y in the plane of a and b, and a Born tensor is that of the atom at its site's listed position, with a row for each direction of the field. An element's sites are numbered in the structure's order.", "The listed frequencies are harmonic, at Γ and transverse, with each degenerate set given once. Stability away from Γ wasn't calculated.", "The static permittivity is for a cell that keeps its shape, so it leaves out any part from a piezoelectric strain.", "The values leave out spin–orbit coupling.", "The remaining notes are on the crystal's structure and ground state.", "With spin–orbit coupling a gap in r²SCAN+rVV10 is usually too narrow, so it needn't be nearer the real one than the gap without."], "caution": "Some of these results are doubtful; see the notes after them.", "values": {"static_permittivity": 13.9, "electronic_permittivity": 8.32, "ionic_permittivity": 5.56, "refractive_index": 2.88, "principal_refractive_indices": [2.878, 2.88, 2.896], "birefringence": 0.018, "reflectance_below_the_gap": 0.235, "electronic_polarisability_Å3_per_formula_unit": 29.0, "static_permittivity_tensor": [[13.7, 0, -0.4], [0, 13.6, 0], [-0.4, 0, 14.3]], "electronic_permittivity_tensor": [[8.29, 0, 0], [0, 8.28, 0], [0, 0, 8.39]], "born_charges_e": [{"site": "Hg", "mean": 2.8, "tensor": [[2.78, 0.02, -0.04], [0.02, 2.76, 0.11], [-0.05, -0.13, 2.87]]}, {"site": "Cd1", "mean": 2.31, "tensor": [[2.32, -0.12, -0.05], [0.18, 2.32, 0.14], [-0.06, -0.15, 2.29]]}, {"site": "Cd2", "mean": 2.31, "tensor": [[2.32, 0.14, 0.08], [-0.16, 2.33, 0], [0.1, 0.01, 2.29]]}, {"site": "Se1", "mean": -2.53, "tensor": [[-2.48, -0.03, 0.01], [-0.02, -2.47, 0.02], [0.02, 0.01, -2.64]]}, {"site": "Se2", "mean": -2.44, "tensor": [[-2.43, -0.06, 0.06], [-0.04, -2.5, 0.06], [0.07, 0.02, -2.4]]}, {"site": "Se3", "mean": -2.45, "tensor": [[-2.51, -0.03, -0.07], [-0.01, -2.44, 0.02], [-0.08, 0.02, -2.41]]}], "infrared_active_frequencies_cm-1": [21, 22, 29, 29, 33, 39, 44, 46, 51, 52, 104, 108, 114, 114, 119, 148, 152, 154, 161, 162, 169, 170, 171, 173, 173, 178, 181, 182, 186, 191, 191, 193, 193], "permittivity_that_each_adds": [0.0, 0.12, 0.42, 0.03, 0.2, 0.06, 0.21, 0.02, 0.06, 0.0, 0.02, 0.09, 0.05, 0.01, 0.03, 1.19, 1.16, 1.27, 0.0, 0.01, 0.05, 0.03, 0.12, 0.03, 0.0, 0.2, 0.05, 0.03, 0.0, 0.04, 0.02, 0.01, 0.01], "other_optical_frequencies_cm-1": [], "highest_polar_longitudinal_frequency_cm-1": 199}, "structure": {"cell": {"a": 7.488, "b": 12.97, "c": 7.495, "beta": 109.52}, "sites": [["Hg", "4a", 0, 0.0839, 0], ["Cd", "4a", 0.0005, 0.25, 0.5007], ["Cd", "4a", 0.4986, 0.083, 0.5007], ["Se", "4a", 0.3732, 0.4159, 0.1234], ["Se", "4a", 0.3744, 0.2486, 0.627], ["Se", "4a", 0.3773, 0.0836, 0.127]], "relaxed_in": "r²SCAN+rVV10", "starting_structure": "a calculated one from the Alexandria database"}, "ground_state": {"method": "r²SCAN+rVV10", "program": "dft", "energy_above_hull_meV_per_atom": 12, "magnetic_order": "none"}, "notes_on_the_results": {"notes": ["The least direct gap is only 0.43 eV in r²SCAN, whose gaps are usually too narrow, so the electronic permittivity and the figures that follow from it may be too large. In our tests r²SCAN's ε∞ was 7% above measurement in GaAs, but 29% in Cu₂O, whose band edge has d states.", "Of the 5.56 that the ions add to the mean permittivity, 1.27 comes from the vibration at 154 cm⁻¹ (kinetic energy 63% Se and 32% Cd), 1.19 from that at 148 cm⁻¹ (71% Se, 17% Cd and 12% Hg) and 1.16 from that at 152 cm⁻¹ (69% Se and 23% Cd). The lowest vibration that adds 0.1 or more is at 22 cm⁻¹ (60% Hg, 22% Se and 19% Cd), and adds 0.12. The polar vibrations' mean frequency, weighted by what each adds and taken over inverse squares, is 64 cm⁻¹.", "The lowest optical vibration's kinetic energy is 66% Hg, 20% Se and 13% Cd, and the highest one's 77% Se and 22% Cd.", "The remaining notes are on the crystal's structure and ground state.", "In r²SCAN+rVV10, a gap as narrow as this crystal's is often half the real one, or less."]}, "run_times": {"this_property": ["r²SCAN+rVV10 finite-difference Γ-point phonons with their ground state (12 atoms, 5×5×5 k-mesh): 9.3 min on 16 vCPUs (AMD EPYC).", "r²SCAN DFPT permittivity and Born charges with their ground state (12 atoms, 5×5×5 k-mesh, further k-points of its own for the field's response): 3.6 min on 16 vCPUs (AMD EPYC).", "Together these used 3.4 vCPU-hours."]}}